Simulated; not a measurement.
{"formula": "Cd5OS4", "space_group": "I-4m2", "property": "Seebeck coefficient against doping and temperature", "of": {"carriers": "electrons"}, "method": {"name": "Boltzmann equation at a constant relaxation time, on HSE06's bands with spin–orbit coupling", "program": "The DFT code and BoltzTraP2 26.3.1", "known_error": "In our only tests with gaps over 1 eV in r²SCAN, on three oxides and TiCoSb, whose gaps reach 2.2 eV, it fell short of all 14 measured coefficients, typically by a third. Our tests had bands that were fitted to HSE06's levels at fewer k-points. Our checks add no k-points between the lines that a note describes, so a value can occasionally be off by several times what they show, above all where many bands cross near an edge, as in a supercell."}, "notes": ["Each mass is that of one parabolic band with as many electrons and the same conductivity or Seebeck coefficient.", "The values without an axis are for grains of all orientations side by side.", "While one sign of carrier conducts, the coefficient depends on how the relaxation time changes with energy, and not on its length. The second set of values has scattering in proportion to the density of states, which in doped crystals missed measurements by more, nearly always falling short, and sometimes had the wrong sign.", "The highest power factor is sought among the dopings of 10¹⁷ to 10²¹ per cm³ that give the coefficient the carriers' own sign, and leave the Fermi level within 0.5 eV of the gap.", "Doping only moves the Fermi level in the static crystal's bands, which is crude at 10²¹ per cm³. Phonon drag and polarons are left out, and whether the crystal can be so doped or so heated isn't calculated.", "The remaining notes are on the crystal's structure and ground state.", "The gap of an oxide of Zn, Cd, In or tetravalent Sn in r²SCAN is often half the real one."], "caution": "Some of these results are doubtful; see the notes after them.", "structure": {"cell": {"a": 4.093, "c": 27.639}, "sites": [["Cd", "2a", 0, 0, 0], ["Cd", "4e", 0, 0, 0.2165], ["Cd", "4e", 0, 0, 0.3913], ["O", "2c", 0, 0.5, 0.25], ["S", "4f", 0, 0.5, 0.0543], ["S", "4f", 0, 0.5, 0.6627]], "relaxed_in": "r²SCAN", "starting_structure": "a calculated one, made by putting other elements into a structure from the Materials Project or the Crystallography Open Database and relaxing it with the learned potential PET-OMat"}, "values": {"net_doping_per_cm3": [1e+18, 1e+19, 1e+20, 1e+21], "seebeck_coefficient_microvolt_per_K": {"300 K": [-268, -103, -27, null], "600 K": [-358, -174, -54, null], "900 K": [-414, -224, -78, null]}, "seebeck_coefficient_with_scattering_by_density_of_states_microvolt_per_K": {"300 K": [-220, -67, -7, null], "600 K": [-304, -124, -16, null], "900 K": [-355, -166, -28, null]}, "seebeck_coefficient_by_axis_microvolt_per_K": {"a": {"300 K": [-268, -103, -28, null], "600 K": [-359, -175, -56, null], "900 K": [-415, -226, -84, null]}, "c": {"300 K": [-268, -103, -26, null], "600 K": [-358, -174, -49, null], "900 K": [-412, -221, -67, null]}}, "conductivity_over_relaxation_time_1e18_per_ohm_m_s": {"300 K": [0.16, 1.5, 11, null], "600 K": [0.15, 1.4, 11, null], "900 K": [0.14, 1.3, 10, null]}, "conductivity_over_relaxation_time_by_axis_1e18_per_ohm_m_s": {"a": {"300 K": [0.15, 1.4, 11, null], "600 K": [0.14, 1.4, 11, null], "900 K": [0.13, 1.3, 10, null]}, "c": {"300 K": [0.17, 1.6, 11, null], "600 K": [0.15, 1.5, 11, null], "900 K": [0.14, 1.4, 10, null]}}, "undoped_seebeck_coefficient_microvolt_per_K": {"900 K": -759}, "undoped_seebeck_coefficient_with_scattering_by_density_of_states_microvolt_per_K": {"900 K": -941}, "undoped_seebeck_coefficient_by_axis_microvolt_per_K": {"a": {"900 K": -679}, "c": {"900 K": -924}}, "undoped_conductivity_over_relaxation_time_1e18_per_ohm_m_s": {"900 K": 0.00016}, "undoped_conductivity_over_relaxation_time_by_axis_1e18_per_ohm_m_s": {"a": {"900 K": 0.00016}, "c": {"900 K": 0.00015}}, "undoped_carriers_of_each_sign_per_cm3": {"900 K": 1000000000000000.0}, "fermi_level_above_the_conduction_band_bottom_eV": {"300 K": [-0.01, 0.09, 0.38, null], "600 K": [-0.08, 0.06, 0.37, null], "900 K": [-0.18, 0.02, 0.35, null]}, "conductivity_mass_in_electron_masses": {"300 K": [0.18, 0.19, 0.26, null], "600 K": [0.19, 0.2, 0.26, null], "900 K": [0.21, 0.22, 0.28, null]}, "seebeck_mass_in_electron_masses": {"300 K": [0.17, 0.17, 0.2, null], "600 K": [0.17, 0.18, 0.2, null], "900 K": [0.18, 0.18, 0.19, null]}, "highest_power_factor_over_relaxation_time_1e10_W_per_m_K2_s": {"300 K": 1.6, "600 K": 4.4, "900 K": 7.7}, "doping_at_that_power_factor_per_cm3": {"300 K": 6e+18, "600 K": 2e+19, "900 K": 3e+19}, "seebeck_coefficient_at_that_power_factor_microvolt_per_K": {"300 K": -135, "600 K": -138, "900 K": -144}, "gap_of_these_bands_eV": 1.73}, "ground_state": {"method": "r²SCAN", "program": "dft", "energy_above_hull_meV_per_atom": 48, "magnetic_order": "none"}, "notes_on_the_results": {"notes": ["HSE06's levels were calculated at every k-point. A rough fit to them, from r²SCAN's bands, served only to choose the first of those k-points.", "The bands have a gap of 1.73 eV, against a gap of 1.16 eV in r²SCAN with spin–orbit coupling.", "The sums count the calculated bands' states within 1.2 eV of the band edges, with BoltzTraP2's limit on the Fermi function's argument (fd._FD_XMAX) set to 60. For the second set, our script finds the mean squared velocity at each energy in bins of 0.005 meV, on up to eight randomly shifted k-meshes.", "BoltzTraP2 interpolated the bands from 194 k-points that symmetry leaves distinct, and misses further points near the edges by about 1 meV. The crystal's lattice planes lie up to 13.8 Å apart, so each k-point near a band edge was put on a line of 12 across the zone, at right angles to those planes. As a check, the sums were repeated with lines of half as many, and with a Fourier series that is smoother from one line to the next, each time with other random shifts. That changes the given tables of Seebeck coefficients and conductivities by 1% or less, with a coefficient's size taken as at least 86 μV/K and at most 500.", "The undoped values hang on the gap, and the coefficient above all on the assumption that electrons and holes have the same relaxation time. At 900 K they hold only for a perfect crystal, since a real one's defects can outnumber so few carriers. At 300 and 600 K so few carriers cross the gap that they aren't given.", "A null Seebeck coefficient at one doping is where the Fermi level would lie over 0.5 eV beyond the gap, which wasn't calculated."]}, "run_times": {"this_property": ["r²SCAN+SOC single point with band energies, 4 runs (10 atoms, 49 k-points): from 11 s (bands at 13 k-points) to 22 s (bands at 51 k-points) on 16 vCPUs (AMD EPYC), summing to 61 s.", "r²SCAN+SOC single point with band energies, 2 runs (10 atoms, 49 k-points): 33 s (bands at 7 k-points) and 34 s (bands at 6 k-points) on 4 vCPUs (AMD EPYC).", "Gaussian-process model of a hybrid's correction to the bands, 4 runs: 1 to 2 s each on 4 vCPUs (Intel Xeon), summing to 5 s.", "HSE06+SOC single point with band energies, 3 runs (10 atoms, 25 k-points, light settings): from 2.4 min (bands at 12 k-points) to 3.0 min (bands at 18 k-points) on 16 vCPUs (AMD EPYC), summing to 8.0 min.", "HSE06+SOC single point with band energies, 4 runs (10 atoms, 25 k-points, light settings): from 12 min (bands at 56 k-points) to 28 min (bands at 55 k-points) on 16 vCPUs (Intel Xeon), summing to 83 min.", "BoltzTraP2, band interpolation and Boltzmann transport, 3 runs (10 atoms, 18 bands): from 23 s to 32 s (both of those: 194 irreducible k-points) on 4 vCPUs (Intel Xeon), summing to 82 s.", "Together these used 25 vCPU-hours."]}}